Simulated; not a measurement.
{"formula": "Pb3Te2Cl2", "space_group": "C2/m", "property": "band gap", "method": {"name": "HSE06, without phonons or spin–orbit coupling, but for the values that name the coupling", "program": "dft", "known_error": "In our tests on ten halides of Tl or Pb, HSE06 without spin–orbit coupling missed the measured gap by 0.3 eV on average, either way."}, "notes": ["The change that spin–orbit coupling makes to the gap is from HSE06 made self-consistent with it.", "In our tests on five halides of Tl or Pb, HSE06's gap with the coupling was 0.4 to 1.0 eV narrower than the measured one.", "Coordinates of k are in the reciprocal axes of the conventional cell."], "structure": {"cell": {"a": 14.883, "b": 4.523, "c": 7.605, "beta": 106.63}, "sites": [["Pb", "2a", 0, 0, 0], ["Pb", "4i", 0.244, 0, 0.7632], ["Te", "4i", 0.3879, 0, 0.1572], ["Cl", "4i", 0.1448, 0, 0.3456]], "relaxed_in": "r²SCAN+rVV10", "starting_structure": "a calculated one from the Alexandria database"}, "values": {"band_gap_eV": 1.56, "gap_type": "direct", "valence_top_at": "zone-boundary point k = (1, 0, 0)", "conduction_bottom_at": "zone-boundary point k = (1, 0, 0)", "least_direct_gap_eV": 1.56, "band_gap_with_spin_orbit_eV": 0.84, "least_direct_gap_with_spin_orbit_eV": 0.84}, "ground_state": {"method": "r²SCAN+rVV10", "program": "dft", "energy_above_hull_meV_per_atom": 78, "band_gap_eV": 1.35, "band_gap_with_spin_orbit_eV": 0.67, "magnetic_order": "none"}, "run_times": {"this_property": ["HSE06 single point with band energies (7 atoms, 72 k-points, bands at 4 k-points): 29 s on 16 vCPUs (Intel Xeon).", "HSE06 single point (7 atoms, 16 k-points): 8 s on 16 vCPUs (Intel Xeon).", "HSE06+SOC single point (7 atoms, 16 k-points): 21 s on 16 vCPUs (AMD EPYC).", "Together these used 15 vCPU-minutes."]}}